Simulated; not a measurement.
{"formula": "Ba2CoReO6", "space_group": "Fm-3m", "property": "lattice thermal conductivity", "of": {"temperature_K": 600}, "method": {"name": "the phonons' Boltzmann equation with three-phonon, four-phonon and isotope scattering but none by spins, and wave-like tunnelling between branches, on forces from r²SCAN+U", "program": "The DFT code, phono3py 4.13 and FourPhonon 1.3, with our own scripts for the force constants", "known_error": "Our test against measurement left out runs that failed such a check."}, "notes": ["The crystal is taken as perfectly ordered, and any mixing of its elements on one kind of site, as in a solid solution, would usually lower the conductivity, and greatly if their masses differ widely.", "Wavevectors q are in the reciprocal axes of the conventional cell.", "The values leave out spin–orbit coupling.", "The remaining notes are on the crystal's structure and ground state.", "The magnetic orders were compared without spin–orbit coupling, which is strong on Re, and can change which is lowest.", "r²SCAN+U can choose the wrong magnetic order, or give one to a crystal that really has none."], "caution": "Some of these results are doubtful; see the notes after them.", "values": {"conductivity_W_per_m_K": null}, "structure": {"cell": {"a": 8.095}, "sites": [["Ba", "8c", 0.25, 0.25, 0.25], ["Co", "4a", 0, 0, 0], ["Re", "4b", 0.5, 0.5, 0.5], ["O", "24e", 0.2625, 0, 0]], "relaxed_in": "r²SCAN+U (U = 2.3 eV on Co)", "starting_structure": "a calculated one from the Materials Project"}, "ground_state": {"method": "r²SCAN+U", "program": "dft", "energy_above_hull_meV_per_atom": 12, "magnetic_order": "ferrimagnetic"}, "notes_on_the_results": {"notes": ["Those differ slightly, which adds to the error of any difference between the runs, and can by itself fail a check.", "The conductivity isn't settled, since the fitted force constants miss the cubic forces by 38.4%, where the limit is 25%. That is a failure of the fit, which in a magnet or a metal can come of the electrons changing their state as the atoms move.", "The solution itself came to 3.09 W/(m K), as a mean over directions. That and the figures below may be far off, and count as no values. The force constants were fitted to the forces in 50 randomly displaced supercells, without the long-range forces of Born charges, for which the crystal's gap in r²SCAN+U is too narrow.", "The forces are those of the ferrimagnetic state that was calculated, at 0 K. Its spins or orbitals then have less symmetry than the crystal, so the fit averages the force constants over their domains, and misses the harmonic forces by 7.4%. Heat that the spins carry is left out, and so is their scattering of phonons. That scattering would lower the lattice's part, above all where the spins are disordered. In our test at 300 K, MnF₂, MnO and MnTe, and NiO and Fe₂O₃ with a U, came out at 0.7 to 1.4 times their measured conductivities, but Cr₂O₃ at 3.4 times.", "The heat capacity is 2.97 MJ/(m³ K). In displacements as large as classical thermal motion's, the cubic forces are 23% of the harmonic ones. The strongest bonds set that figure, which says little of a loosely held atom. Over all the modes, most of which carry little heat, the phonons' widths are on average 5.6% of their frequencies. Four-phonon collisions make 13% of the scattering of those that carry the heat.", "Half of the heat is carried by phonons below 68 cm⁻¹, and nine tenths below 418, in a spectrum that reaches 756. Half is carried by free paths of over 15 nm, in modes that hold 0.99% of the heat capacity. Half is carried by phonons that are faster than 2.9 km/s, and half by those that live longer than 4.5 ps. These medians follow whichever modes still carry the heat, so more scattering can raise them.", "By frequency, in steps of 50 cm⁻¹ from zero, the shares of the heat are 38, 33, 8, 4, 1, 1, 1, 3, 4 and 3%, with 5% above 500. By branch, counted from the lowest at each wavevector, the first 6 carry 20, 24, 28, 1, 1 and 1%, and the other 24 together 25%.", "These are the 8 modes with the largest shares of the heat on this mesh of 729 wavevectors, each with its number of equivalent wavevectors, its frequency, speed and lifetime, and their joint share: branch 3 at q = (1/9, 1/9, 1/9), ×8, 45 cm⁻¹, 5.4 km/s, 14 ps, 9.5%; branch 1 at q = (2/9, 0, 0), ×6, 31 cm⁻¹, 3.2 km/s, 30 ps, 4.9%; branch 2 at q = (2/9, 0, 0), ×6, 31 cm⁻¹, 3.2 km/s, 30 ps, 4.9%; branch 3 at q = (1/3, 1/9, 1/9), ×24, 76 cm⁻¹, 4.3 km/s, 4.5 ps, 4.2%; branch 3 at q = (2/9, 2/9, 0), ×12, 68 cm⁻¹, 4.6 km/s, 6.5 ps, 3.8%; branch 2 at q = (1/3, 1/9, 1/9), ×24, 47 cm⁻¹, 2.9 km/s, 8.8 ps, 3.5%; branch 3 at q = (2/9, 0, 0), ×6, 45 cm⁻¹, 4.7 km/s, 8.9 ps, 3.2%; branch 2 at q = (2/9, 2/9, 0), ×12, 42 cm⁻¹, 3.0 km/s, 11 ps, 2.9%. The modes nearest Γ also stand for the longer waves that the mesh misses, so their shares, and those of the lowest frequencies, depend on the mesh.", "It would be 14% higher without four-phonon scattering, the same with one isotope of each element, and the same by relaxation times. Tunnelling between modes gives 13% of it, or 0.41 W/(m K), which is left out of the shares of the heat above. Our own correction for the longest sound waves, which phono3py's mesh samples poorly, gives 12% of the conductivity. In grains of 100 nm, whose walls scatter every phonon, it is 2.55 W/(m K), or 83% as much. That includes 0.41 W/(m K) of tunnelling, which was calculated again with the walls' scattering added to the modes' widths. Of the heat in those grains, tunnelling aside, half is carried below 76 cm⁻¹ and nine tenths below 451, and the lowest three branches carry 66%. Tunnelling isn't calculated again for the mean values without four-phonon scattering and with one isotope of each element, but is held at 0.41 W/(m K).", "By the fitted force constants, the lowest optical mode at Γ is 125 cm⁻¹, with 100% of its kinetic energy on Ba; and the lowest mode of the waves that double the cell, at L, is 76 cm⁻¹, moving the atoms mostly across the wavevector, with 52% of its kinetic energy on Ba, 35% on Re and 13% on O. A mode can be low because its atoms are heavy, so these shares needn't show which atom is held most loosely.", "At 600 K its phonons are strongly damped. Heat then also shifts their frequencies, which is left out, and can change the value by a third or more.", "A separate calculation of its harmonic spectrum, by frozen waves, found no imaginary mode at its own wavevectors.", "The remaining notes are on the crystal's structure and ground state.", "The lowest calculated mixture of competing phases rests on the fitted energy of Co, with which that metal's compounds are usually off by 0.1 eV for each of its atoms, and seldom by over 0.3. Alloys and other metal-rich compounds of Co are left out in r²SCAN+U, and one of them might lower the mixture.", "The crystal has moments on Re, which has no U, and in our tests on such compounds so narrow a gap in r²SCAN+U was typically a seventh of HSE06's."]}, "run_times": {"this_property": ["Drawing of randomly displaced supercells: 1 s on 4 vCPUs (Intel Xeon).", "r²SCAN+U single point, 2 runs (50 atoms, 25 k-points, spin-polarised): 34 to 42 min each on 16 vCPUs (AMD EPYC).", "r²SCAN+U single point, 2 runs (50 atoms, 50 k-points, spin-polarised): 26 to 29 min each on 32 vCPUs.", "r²SCAN+U single point, 51 runs (spin-polarised): from 43 s (30 atoms, 50 k-points) to 20 min (50 atoms, 72 k-points) on 16 vCPUs (AMD EPYC), summing to 2.1 h.", "r²SCAN+U single point, with its SCF unconverged, 3 runs (50 atoms, spin-polarised): from 11 min (30 k-points) to 18 min (50 k-points) on 16 vCPUs (AMD EPYC), summing to 44 min.", "r²SCAN+U single point, unfinished (50 atoms, 30 k-points, spin-polarised): 5.0 h on 16 vCPUs (AMD EPYC).", "phono3py and FourPhonon, phonon Boltzmann transport with three-phonon scattering and randomly sampled four-phonon processes, after a fit of force constants to given forces (10 atoms, 729 three-phonon q-points): 48 s on 16 vCPUs (Intel Xeon).", "Together these used 175 vCPU-hours."]}}